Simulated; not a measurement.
{"formula": "Mn4GaAl3", "space_group": "Pmmm", "property": "altermagnetism and spin splitting", "method": {"name": "r²SCAN", "program": "dft", "known_error": "Its classing of a given order agreed with a second analysis for all 137 antiferromagnets in our tests, so it is as sure as the calculated order and structure."}, "notes": ["The remaining notes are on the crystal's structure and ground state.", "r²SCAN can give a metal moments that are too large, or that the real one lacks, and can choose the wrong order.", "r²SCAN's large moments on Mn made several metals' volumes over 5% too large in our tests."], "caution": "The crystal's structure or ground state is in some doubt; see the notes after the results.", "values": {"is_altermagnet": false, "largest_spin_moment_within_a_sphere_μB": 3.31}, "structure": {"cell": {"a": 3.614, "b": 3.927, "c": 7.858}, "sites": [["Mn", "1a", 0, 0, 0], ["Mn", "1c", 0, 0, 0.5], ["Mn", "2r", 0, 0.5, 0.2491], ["Ga", "1f", 0.5, 0.5, 0], ["Al", "1h", 0.5, 0.5, 0.5], ["Al", "2s", 0.5, 0, 0.252]], "relaxed_in": "r²SCAN", "starting_structure": "a calculated one from the Alexandria database"}, "ground_state": {"method": "r²SCAN", "program": "dft", "energy_above_hull_meV_per_atom": 0, "magnetic_order": "antiferromagnetic"}, "notes_on_the_results": {"notes": ["In the calculated order, spins are parallel out to 2.78 Å, and opposed in all of the Mn1–Mn1 pairs at 3.61 Å and in all of the Mn2–Mn2 pairs at 3.61 Å. An element's sites are numbered as they come in the structure. The real crystal's pattern can be another.", "It isn't an altermagnet, since a translation takes one spin's atoms to the other's, which makes the two spins' bands the same at every k-point. None of the orders that were searched is one.", "The remaining notes are on the crystal's structure and ground state.", "Against the structure on which the magnetic orders were first compared, the lowest one's relaxation strains the crystal by up to 2.9%."]}}